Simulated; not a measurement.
{"formula": "RuSi", "space_group": "P2_13", "property": "a dopant's or impurity's charge states, levels and formation energy", "of": {"defect": "interstitial Cu"}, "series": ["Guests between the atoms in RuSi (P2_13)", "Cu between the atoms in different crystals"], "results": {"r²SCAN": {"method": {"name": "r²SCAN supercell at one k-point, searched from several starting structures in PBEsol, corrected for its size, and set against HSE06's band edges, with the energies of the states that are stable or nearly so from a larger supercell of 160 atoms at four k-points", "program": "VASP 6.6.1 for the supercells and the alignment of the band edges, and our DFT code for the host's permittivities, gap in HSE06 and competing phases, with our own scripts for the search, the relaxations and the size correction", "known_error": "As it's run here, against 10 measured levels of interstitials (all in Si or Ge), this method was 0.08 eV off on average, or 7% of the gap (18% at worst), where guessing mid-gap is 27% off. Any that it didn't find in the gap (2) count as at its edge. That passed our mark. For impurities of all sorts it missed our pass mark in Ge, since it lacked over a fifth of the levels and it often mistook the change from one guest to another: 29 levels were 24% of the gap off on average, and mostly too high. The tests of the method as it's run here weren't blind: the calculation, and our rules for which values count, were refined after results on those cases had been seen, though nothing was fitted to them. Formation energies were checked only for 8 interstitial 3d metals in Si, and were 0.43 eV (16%) from measured ones on average, and mostly too low.", "formation_energies": "They are VASP's, all lowered by 0.10 eV, which is our DFT code's difference from it on single points at a charge of +1, each with its own elements. That is because VASP's PAW files here are lighter."}, "values": {"host_band_gap_in_HSE06_eV": 0.74, "stable_charges": [1, 0], "further_charges_may_be_stable": true, "transition_levels": [{"charges": "+1/0", "above_valence_band_eV": 0.49, "below_conduction_band_eV": 0.25}], "formation_energy_with_fermi_level_at_valence_band_top_eV": {"+1": 3.12, "0": 3.61}, "formation_energy_with_fermi_level_in_mid_gap_eV": 3.49, "growth_for_these_energies": {"favours_the_defect": "most", "chemical_potentials_from_elements_at_0_K_eV": {"Cu": 0.0}, "in_equilibrium_with": ["elemental Cu"]}, "unpaired_electrons": {"+1": 0, "0": 1}, "capture_of_a_carrier": {"check_of_the_relaxation_energy": {"method": "r²SCAN in VASP, on its own structures, corrected for each cell's size", "in_the_first_supercell_at_one_k_point_eV": 0.05, "in_160_atoms_with_four_k_points_eV": 0.04, "doubt": "With the atoms held in the first supercell, that method's carrier may be mixed with its band, so that value isn't settled."}, "charge_before": 0, "captures": "hole", "zero_phonon_line_eV": 0.49, "relaxation_energy_eV": null, "mean_phonon_energy_meV": null, "huang_rhys_factor": null, "classical_barrier_to_nonradiative_capture_eV": null, "emission_peak_if_radiative_eV": null, "emission_width_at_300_K_eV": null}}, "bader_charges": {"method": "Bader's partition of r²SCAN's density in our DFT code, on VASP's structures and spins, in units of e. They are usually much smaller than formal charges.", "by_the_cell's_charge": {"+1": {"guest": -0.94, "nearest_neighbours": [{"element": "Ru", "count": 4, "mean_charge": -0.75, "in_the_perfect_crystal": -0.77}, {"element": "Si", "count": 3, "mean_charge": 1.0, "in_the_perfect_crystal": 0.77}]}, "0": {"guest": -0.93, "nearest_neighbours": [{"element": "Ru", "count": 4, "mean_charge": -0.77, "in_the_perfect_crystal": -0.77}, {"element": "Si", "count": 3, "mean_charge": 0.97, "in_the_perfect_crystal": 0.77}]}}}, "second_code": {"method": "Our DFT code repeated the stable states in r²SCAN as single points on VASP's structures and spins, with its own PAW files and its own energies of the elements. It then searched each for a lower electronic state, with the spin free and the atoms held. The structures, the band edges, any change in a larger supercell and any hydrogen-like estimate are taken from the first calculation, so those aren't checked.", "levels_above_valence_band": {"(+1/0)": {"VASP_eV": 0.49, "dft_eV": 0.49, "difference_as_percent_of_the_gap": -0.9}}, "formation_energy_from_the_elements_in_mid_gap": {"VASP_eV": 3.59, "dft_eV": 3.49, "difference_as_percent": -2.7}, "search_by_charge": {"+1": "It found no state more than 0.05 eV lower.", "0": "It found no state more than 0.05 eV lower."}}}, "HSE06": {"method": {"name": "HSE06 supercell at one k-point, with the atoms relaxed from where r²SCAN left them after a search in PBEsol, and also from where the other hybrid did, and corrected for its size, with r²SCAN's changes of energy in a larger supercell of 160 atoms at four k-points", "program": "Our DFT code, after the semilocal runs in VASP 6.6.1, with our own scripts for the search, the relaxations and the size correction", "known_error": "As it's run here, against 9 measured levels of interstitials (all in Si or Ge), this method was 0.13 eV off on average, or 12% of the gap (28% at worst), where guessing mid-gap is 26% off. Any that it didn't find in the gap (2) count as at its edge. That missed our pass mark, since it lacked over a fifth of the levels. It gave no value for 1 more. For impurities of all sorts it missed our pass mark in Ge, since it lacked over a fifth of the levels and it often mistook the change from one guest to another: 30 levels were 24% of the gap off on average, and mostly too high. The tests of the method as it's run here weren't blind: the calculation, and our rules for which values count, were refined after results on those cases had been seen, though nothing was fitted to them."}, "values": {"host_band_gap_eV": 0.74, "stable_charges": [1, 0], "further_charges_may_be_stable": true, "transition_levels": [{"charges": "+1/0", "above_valence_band_eV": 0.45, "below_conduction_band_eV": 0.3}], "capture_of_a_carrier": {"check_of_the_relaxation_energy": {"method": "r²SCAN in VASP, on its own structures, corrected for each cell's size", "in_the_first_supercell_at_one_k_point_eV": 0.05, "in_160_atoms_with_four_k_points_eV": 0.04, "doubt": "With the atoms held in the first supercell, that method's carrier may be mixed with its band, so that value isn't settled."}, "charge_before": 0, "captures": "hole", "zero_phonon_line_eV": 0.45, "relaxation_energy_eV": 0.08, "mean_phonon_energy_meV": null, "huang_rhys_factor": null, "classical_barrier_to_nonradiative_capture_eV": null, "emission_peak_if_radiative_eV": 0.36, "emission_width_at_300_K_eV": 0.15}}}, "DD-RSH-CAM": {"method": {"name": "DD-RSH-CAM supercell at one k-point, with the atoms relaxed from where r²SCAN left them after a search in PBEsol, and also from where the other hybrid did, and corrected for its size, with r²SCAN's changes of energy in a larger supercell of 160 atoms at four k-points", "program": "Our DFT code, after the semilocal runs in VASP 6.6.1, with our own scripts for the search, the relaxations and the size correction", "known_error": "As it's run here, against 9 measured levels of interstitials (all in Si or Ge), this method was 0.23 eV off on average, or 20% of the gap (54% at worst), and mostly too high, where guessing mid-gap is 26% off. Any that it didn't find in the gap (2) count as at its edge. That missed our pass mark, since it lacked over a fifth of the levels. It gave no value for 1 more. For impurities of all sorts it missed our pass mark in Ge, since it lacked over a fifth of the levels and it often mistook the change from one guest to another: 30 levels were 23% of the gap off on average, and mostly too high. The tests of the method as it's run here weren't blind: the calculation, and our rules for which values count, were refined after results on those cases had been seen, though nothing was fitted to them."}, "values": {"host_band_gap_eV": 0.47, "stable_charges": [1, 0], "further_charges_may_be_stable": true, "transition_levels": [{"charges": "+1/0", "above_valence_band_eV": 0.25, "below_conduction_band_eV": 0.22}], "capture_of_a_carrier": {"check_of_the_relaxation_energy": {"method": "r²SCAN in VASP, on its own structures, corrected for each cell's size", "in_the_first_supercell_at_one_k_point_eV": 0.05, "in_160_atoms_with_four_k_points_eV": 0.04, "doubt": "With the atoms held in the first supercell, that method's carrier may be mixed with its band, so that value isn't settled."}, "charge_before": 0, "captures": "hole", "zero_phonon_line_eV": 0.25, "relaxation_energy_eV": null, "mean_phonon_energy_meV": null, "huang_rhys_factor": null, "classical_barrier_to_nonradiative_capture_eV": null, "emission_peak_if_radiative_eV": null, "emission_width_at_300_K_eV": null}}}}, "agreement": "The functionals r²SCAN, HSE06 and DD-RSH-CAM agree that this defect can turn positive (a donor level), and that it is stable at a charge of +1 and 0. A level counts here however deep it is, and needn't dope the crystal. Further charges may be stable in each. The one level that can be compared is (+1/0): r²SCAN, HSE06 and DD-RSH-CAM put it 66%, 61% and 53% of the way up their gaps, and differ by 13% of the gap. These results aren't independent: the hybrids start from r²SCAN's structures and spins, or from each other's, and try no other charge, and r²SCAN takes HSE06's band edges.", "formation_energy_from_the_elements_in_mid_gap": {"about": "The guest comes from its element at 0 K, and any atom that it replaces returns to its own, so no compound limits their chemical potentials. The Fermi level is in the middle of HSE06's gap, and each method has its own lowest charge there. The elements have r²SCAN's structures and magnetic orders in each method, but for weak moments and moves worth under 0.05 eV, and any change that r²SCAN found in a larger supercell is added in each. Unless it's noted otherwise, the r²SCAN and rev-vdW-DF2 values are VASP's, shifted by our DFT code's difference from it on single points in r²SCAN. The HSE06 value comes from the same code and supercells as its levels, with no dispersion forces. The rev-vdW-DF2 value comes from single points in VASP on r²SCAN's structures and spins, at each charge within 0.5 eV of the lowest in r²SCAN. HSE06's and rev-vdW-DF2's formation energies haven't been checked against measurements.", "r²SCAN": {"program": "VASP, shifted towards our DFT code", "charge": 1, "energy_eV": 3.49}, "HSE06": {"program": "our DFT code", "charge": 1, "energy_eV": 3.76, "by_charge_with_fermi_level_at_valence_band_top_eV": {"+1": 3.39, "0": 3.83}}, "rev-vdW-DF2": {"program": "VASP, shifted towards our DFT code", "charge": 1, "energy_eV": 3.63}, "agreement": {"on_the_sign": "they agree", "spread_eV": 0.27, "spread_as_percent_of_the_mean_size": 7}}, "explaining_quantities": {"about": "These are for the first supercell, and the charges that came out stable, except those whose energy is only an estimate. Each functional relaxes from the last one's structure, and stops once it's predicted to gain under 8 meV more (16 in r²SCAN, after its first step), so distances may be a few hundredths of an Å off its own minimum, or still the last one's. One k-point can split bonds that should be equal, by as much as 6% for a soft centre in a narrow gap, and so a splitting of that size doesn't show a real distortion. A guest's move off its site may be false too. Orbitals are Kohn–Sham ones at the supercell's one k-point, which misses the band edges, and count from that functional's own valence-band top with no correction for the cell's charge, so they aren't transition levels. The nearest atoms needn't all be bonded.", "host_band_edges_on_r²SCAN's_structure_with_the_mean_potentials_aligned": {"r²SCAN": {"valence_band_top_eV": 0.0, "conduction_band_bottom_eV": 0.29}, "HSE06": {"valence_band_top_eV": -0.31, "conduction_band_bottom_eV": 0.43}}, "host_static_permittivity_in_r²SCAN_principal_values": [49.6, 49.6, 49.6], "r²SCAN": {"moments_and_shares": "within VASP's atomic spheres", "by_charge": {"+1": {"no_atom_moved_in_this_functional": true, "nearest_atoms_Å": {"Si": [2.08, 2.08, 2.08], "Ru": [2.43, 2.49, 2.49, 2.5]}, "largest_move_of_a_host_atom_Å": 0.39, "the_cell's_moment_μB": 0, "highest_filled_orbital": {"eV": -0.08, "percent_on_the_guest": 1}, "lowest_empty_orbital": {"eV": 0.18, "percent_on_the_guest": 0}}, "0": {"no_atom_moved_in_this_functional": true, "nearest_atoms_Å": {"Si": [2.08, 2.08, 2.08], "Ru": [2.44, 2.49, 2.5, 2.5]}, "largest_move_of_a_host_atom_Å": 0.4, "the_cell's_moment_μB": 1, "moment_on_the_guest_μB": 0.0, "highest_filled_orbital": {"eV": 0.1, "percent_on_the_guest": 0}, "lowest_empty_orbital": {"eV": 0.24, "percent_on_the_guest": 0}}}}, "HSE06": {"moments_and_shares": "Hirshfeld's and Voronoi's, in our DFT code", "by_charge": {"+1": {"nearest_atoms_Å": {"Si": [2.07, 2.07, 2.08], "Ru": [2.43, 2.5, 2.5, 2.5]}, "largest_move_of_a_host_atom_Å": 0.38, "the_cell's_moment_μB": 0, "highest_filled_orbital": {"eV": -0.15, "percent_on_the_guest": 1}, "lowest_empty_orbital": {"eV": 0.65, "percent_on_the_guest": 0}}, "0": {"nearest_atoms_Å": {"Si": [2.08, 2.08, 2.08], "Ru": [2.44, 2.5, 2.5, 2.51]}, "largest_move_of_a_host_atom_Å": 0.39, "the_cell's_moment_μB": 1, "moment_on_the_guest_μB": -0.01, "highest_filled_orbital": {"eV": 0.12, "percent_on_the_guest": 0}, "lowest_empty_orbital": {"eV": 0.71, "percent_on_the_guest": 0}}, "-1": {"is_settled": false, "nearest_atoms_Å": {"Si": [2.08, 2.08, 2.08], "Ru": [2.45, 2.5, 2.51, 2.52]}, "largest_move_of_a_host_atom_Å": 0.41, "the_cell's_moment_μB": 0, "highest_filled_orbital": {"eV": 0.13, "percent_on_the_guest": 0}, "lowest_empty_orbital": {"eV": 0.74, "percent_on_the_guest": 0}}}}, "DD-RSH-CAM": {"moments_and_shares": "Hirshfeld's and Voronoi's, in our DFT code", "by_charge": {"+1": {"nearest_atoms_Å": {"Si": [2.08, 2.08, 2.08], "Ru": [2.43, 2.5, 2.5, 2.5]}, "largest_move_of_a_host_atom_Å": 0.39, "the_cell's_moment_μB": 0, "highest_filled_orbital": {"eV": -0.11, "percent_on_the_guest": 1}, "lowest_empty_orbital": {"eV": 0.37, "percent_on_the_guest": 0}}, "0": {"nearest_atoms_Å": {"Si": [2.08, 2.08, 2.08], "Ru": [2.44, 2.5, 2.5, 2.51]}, "largest_move_of_a_host_atom_Å": 0.4, "the_cell's_moment_μB": 1, "moment_on_the_guest_μB": -0.01, "highest_filled_orbital": {"eV": 0.05, "percent_on_the_guest": 0}, "lowest_empty_orbital": {"eV": 0.43, "percent_on_the_guest": 0}}, "-1": {"is_settled": false, "nearest_atoms_Å": {"Si": [2.09, 2.09, 2.09], "Ru": [2.45, 2.51, 2.51, 2.52]}, "largest_move_of_a_host_atom_Å": 0.41, "the_cell's_moment_μB": 0, "highest_filled_orbital": {"eV": 0.12, "percent_on_the_guest": 0}, "lowest_empty_orbital": {"eV": 0.46, "percent_on_the_guest": 0}}}}}, "structure": {"host": {"relaxed_in": "r²SCAN", "relaxed_by": "our DFT code", "cell": {"a": 4.705}, "sites": [["Ru", "4a", 0.1206, 0.1206, 0.1206], ["Si", "4a", 0.4124, 0.4124, 0.4124]], "starting_structure": "a calculated one from the Materials Project"}, "defect_in_r²SCAN": {"supercell_vectors_Å": [[0.0, -4.705, -9.41], [-9.41, 0.0, 4.705], [-4.705, 9.41, 0.0]], "the_16_nearest_atoms_from_the_guest_by_charge_Å": {"+1": [["Si", 1.42, 1.47, -0.36], ["Si", 0.35, -1.42, 1.48], ["Si", -1.49, -0.36, -1.41], ["Ru", 1.4, -1.4, -1.4], ["Ru", -1.04, 2.25, -0.18], ["Ru", 0.19, 1.05, 2.25], ["Ru", -2.26, -0.2, 1.05], ["Ru", 0.22, 1.06, -2.51], ["Ru", -1.05, -2.52, -0.23], ["Ru", 2.52, -0.24, 1.06], ["Si", -2.03, 2.01, 2.02], ["Si", 3.52, -0.35, -1.16], ["Si", 0.34, -1.16, -3.53], ["Si", 1.16, -3.53, -0.36], ["Si", -3.56, 1.22, -0.32], ["Si", 0.32, 3.56, 1.22]], "0": [["Si", 1.42, 1.48, -0.36], ["Si", 0.36, -1.42, 1.48], ["Si", -1.49, -0.36, -1.41], ["Ru", 1.41, -1.41, -1.4], ["Ru", -1.05, 2.26, -0.17], ["Ru", 0.2, 1.05, 2.25], ["Ru", -2.26, -0.21, 1.05], ["Ru", 0.24, 1.04, -2.51], ["Ru", -1.04, -2.52, -0.24], ["Ru", 2.52, -0.24, 1.06], ["Si", -2.02, 2.0, 2.03], ["Si", 0.35, -1.16, -3.52], ["Si", 3.53, -0.36, -1.15], ["Si", 1.17, -3.53, -0.35], ["Si", -3.55, 1.22, -0.32], ["Si", 0.33, 3.56, 1.22]]}}}, "notes": {"on all the methods": ["Charges from +3 to −1 were calculated, in a supercell of 72 atoms whose images lie 10.5 Å apart. There, at one mean-value k-point, away from Γ, VASP relaxed 53 defect structures with PBEsol, and then, with r²SCAN, the best at each charge that the defect held. A relaxation stops, often at its first step in the second functional, once it is predicted to gain under 4 meV more in the first or 8 meV in the second (16 after its first step), and that gain is counted. One that runs out of steps may have up to 50 meV left. The size correction (after Kumagai and Oba) uses a static permittivity of 50. Across a direct gap of only 0.43 eV that permittivity may be too large, and so the correction too small. Of the structures in PBEsol, 36 began from random places, at charges of +1, 0 and −1, and eight of these came to no usable end. Where PBEsol left other forms near the best there, the lowest few were relaxed in r²SCAN too. That stage found no clearly lower state that is counted.", "Only its likeliest places and some random ones were calculated, so a lower one may have been missed.", "A guest that takes a host atom's site, and leaves that atom between the others, can count as this defect too, but the search often misses such forms. The values aren't compared with those of the two as separate defects, which may cost less.", "Only the nearest neighbours are listed, so longer bonds may be left out.", "Every value leaves out spin–orbit coupling, which in r²SCAN narrows the host's gap by 0.07 eV (25%).", "The host was relaxed with its symmetry kept. On a coarser k-mesh that both codes took, VASP's gap with the supercell's PAW files differs from our DFT code's in HSE06 by −0.002 eV (−0.3%), and in DD-RSH-CAM by −0.002 eV (−0.4%).", "DD-RSH-CAM's share of exact exchange comes from the electronic permittivity in r²SCAN, and wasn't made self-consistent. Fitted to the screening in the random-phase approximation on r²SCAN's bands, its inverse range is 1.54 Å⁻¹.", "The search can still miss a lower structure. In 91 settled defects of a random sample, twelve further random starting structures at each charge that they held lowered the least energy at some Fermi level by over 0.1 eV in 11, in r²SCAN's first supercell. The median of those falls was 0.4 eV (17% of the gap), and the largest 1.9 eV. Counting unstable charges too, 27 of 424 states fell by over 0.1 eV. This record's values include no such further random structures.", "To scale any error here, 0.1 eV is 13% of this crystal's gap in HSE06. The tests and other runs of ours that the methods' notes cite mostly used earlier builds of the programs."], "on r²SCAN": ["Aligned by the mean electrostatic potential, HSE06's valence-band top lies 0.31 eV below r²SCAN's, and its conduction-band bottom 0.14 eV above r²SCAN's, whose gap is 0.29 eV with the supercell's settings. Unless it is said below, a deep level stays put while those edges move, so its depth changes by that edge's shift.", "With r²SCAN, VASP also relaxed the states that are stable or nearly so in a larger supercell, of 160 atoms whose images lie 14.1 Å apart, and corrected them likewise. That changed their energies by −0.04 eV at +1, +0.03 eV at 0 and +0.07 eV at −1. In that cell they and the perfect crystal were last relaxed with four k-points in place of one, which by itself changed their energies by up to 0.02 eV, except that a state with a trapped or a widely spread carrier kept one, and takes that change from a state without it. The results include those changes, while the structures and the relaxation that follows a capture are the first cell's. Any other charge takes the change of the nearest one that was repeated. Counting from the valence-band top, the first cell alone gave (+1/0) at 0.43 eV.", "No negative state was found to be stable in the gap (though the crossing (0/−1) lies only 0.11 eV inside the conduction band).", "At a charge of +1, it has 3 Si at 2.08 Å and 4 Ru at 2.43 to 2.50 Å. At a charge of 0, with one unpaired electron and 58% of the atoms' spin on seven Ru, it has 3 Si at 2.08 Å and 4 Ru at 2.44 to 2.50 Å.", "At a charge of 0 the defect can capture a hole from the valence-band top, which frees 0.49 eV. The atoms then move, by 0.6 amu^½ Å in mass-weighted distance. Any error in HSE06's gap passes into these energies. With the atoms held, the captured hole's level lies near its band as the supercell's own run has that, which needn't be at the edge from which these energies count. So it may be mixed with that band's states, which would weaken the forces, and the relaxation energy, the phonons' energy, the Huang–Rhys factor, the barrier and any emission aren't settled. This isn't the light of a transition within Cu's own d or f shells, which wasn't calculated. In our tests of an earlier version of this method in GaN, emission peaks were 0.15 to 0.9 eV too low, or 4 to 26% of its gap.", "Where Cu has a partly filled d or f shell, its levels are less sure, since r²SCAN misplaces such a shell.", "These numbers aren't settled, and are only for information. With the Fermi level at the valence-band top, the formation energy came out at 4.46 eV at a charge of −1.", "The chemical potentials rest on energies at 0 K in r²SCAN, by our DFT code, of the elements, the host and any competing phases, each relaxed within its symmetry and searched for lower magnetic states in small cells. Those phases were picked from lists of known and predicted crystals by earlier calculations and learned potentials' estimates, so one may have been missed. Unmeasured cells that seem to be only the host with a little of the guest weren't counted."], "on HSE06": ["Our DFT code then relaxed the perfect cell and four of the defect's structures in HSE06, on the same lattice. The perfect cell's atoms moved by up to 0.02 Å, which gained 0.09 eV, and the defect's structures were given the same moves beforehand. The valence-band top and the gap of 0.74 eV are HSE06's by our DFT code for the crystal's own cell, whose atoms were relaxed likewise, but on a k-mesh and with its symmetry kept. That hardly changed the gap.", "A charge of −1 isn't counted, since its last carriers may belong to the host, and stay near the defect only in so small a cell. But it may be a real state of the defect.", "At each structure's end our DFT code searched for a lower electronic state, with the net spin free. The atoms were held in that search, so it can miss a state that is lower only once they have moved. At a charge of −1 the state that counts is that search's, with opposed moments and no net spin, and lies 0.06 eV below the state with no net spin from which the search began, which is part of its gain on relaxing.", "At a charge of −1 the defect was also relaxed from the structure and spin that it has in DD-RSH-CAM, which gave no clearly lower state that it holds tightly.", "With r²SCAN, VASP also relaxed the states that are stable or nearly so in a larger supercell, of 160 atoms whose images lie 14.1 Å apart, and corrected them likewise. That changed their energies by −0.04 eV at +1, +0.03 eV at 0 and +0.07 eV at −1. In that cell they and the perfect crystal were last relaxed with four k-points in place of one, which by itself changed their energies by up to 0.02 eV, except that a state with a trapped or a widely spread carrier kept one, and takes that change from a state without it. HSE06 wasn't run in that cell, and its energies at those charges are given the same changes. Any other charge takes the change of the nearest one that was repeated.", "As the Fermi level rises through the gap, the defect's charge seems to go from +1 to 0, then −1. (+1/0) lies 0.45 eV above the valence-band top and 0.30 eV below the conduction-band bottom. (0/−1) isn't settled, and came out 0.52 eV above the valence-band top and 0.23 eV below the conduction-band bottom.", "Counting from the valence-band top, the study from r²SCAN's energies, in the same gap, has (+1/0) at 0.49 eV.", "At a charge of +1, it has 3 Si at 2.07 Å and 4 Ru at 2.43 to 2.50 Å. At a charge of 0, with one unpaired electron and 67% of the atoms' spin on five Ru, it has 3 Si at 2.08 Å and 4 Ru at 2.44 to 2.51 Å. At a charge of −1, it has 3 Si at 2.08 Å and 4 Ru at 2.45 to 2.52 Å.", "The defect's own relaxation in HSE06 gained 0.04 eV at +1, 0.04 eV at 0 and 0.10 eV at −1.", "At a charge of 0 the defect can capture a hole from the valence-band top, which frees 0.45 eV. The atoms then move, by 0.9 amu^½ Å in mass-weighted distance, and give 0.08 eV to phonons, so the emission peaks at 0.36 eV. Of that relaxation, 0.02 eV is the correction for the cell's size, mostly for the ions' polarisation beyond it. The motion and its forces are only those within the cell. They relax too little within the cell for the phonons' energy to be told from noise, but by a classical estimate the band is 0.15 eV wide at half its height at 300 K. As it came, that energy is 35 meV, for a Huang–Rhys factor of 2.4, which is only for information. The two states' parabolas cross 0.40 eV up, which is the classical barrier to capture without light. Any error in HSE06's gap passes into these energies. This isn't the light of a transition within Cu's own d or f shells, which wasn't calculated. With so little relaxation the barrier can't be told from noise either. This hybrid's light, as it's calculated here, wasn't checked against measurement.", "Where Cu has a partly filled d or f shell, its levels are less sure, since its starting structures and spins come from semilocal functionals, and a hybrid too can misplace such a shell."], "on DD-RSH-CAM": ["Our DFT code then relaxed the perfect cell and four of the defect's structures in DD-RSH-CAM, on the same lattice. The perfect cell's atoms moved by up to 0.01 Å, which gained 0.03 eV, and the defect's structures were given the same moves beforehand. The valence-band top and the gap of 0.47 eV are DD-RSH-CAM's by our DFT code for the crystal's own cell, whose atoms were relaxed likewise, but on a k-mesh and with its symmetry kept. That hardly changed the gap. DD-RSH-CAM's share of exact exchange falls from 100% at short range to 3% at long range, which is the inverse of the crystal's electronic permittivity, and is half way between at 0.3 Å. Where a band edge is made of d levels whose shell isn't full, DD-RSH-CAM's gap can be far too wide: by 1 to 3 eV in the monoxides from MnO to NiO (Liu et al., 2020, J. Phys.: Condens. Matter 32, 015502). In our tests it is 0.7 eV too wide in TiO₂, whose shell is empty, and in LiCoO₂, whose cobalt has no moment, it is 6.5 eV where HSE06 gives 4.2.", "A charge of −1 isn't counted, since its last carriers may belong to the host, and stay near the defect only in so small a cell. But it may be a real state of the defect.", "At each structure's end our DFT code searched for a lower electronic state, with the net spin free. The atoms were held in that search, so it can miss a state that is lower only once they have moved. For the states that count it found none more than 0.03 eV lower.", "At a charge of −1 the defect was also relaxed from the structure and spin that it has in HSE06, which gave no clearly lower state that it holds tightly.", "With r²SCAN, VASP also relaxed the states that are stable or nearly so in a larger supercell, of 160 atoms whose images lie 14.1 Å apart, and corrected them likewise. That changed their energies by −0.04 eV at +1, +0.03 eV at 0 and +0.07 eV at −1. In that cell they and the perfect crystal were last relaxed with four k-points in place of one, which by itself changed their energies by up to 0.02 eV, except that a state with a trapped or a widely spread carrier kept one, and takes that change from a state without it. DD-RSH-CAM wasn't run in that cell, and its energies at those charges are given the same changes. Any other charge takes the change of the nearest one that was repeated.", "As the Fermi level rises through the gap, the defect's charge seems to go from +1 to 0, then −1. (+1/0) lies 0.25 eV above the valence-band top and 0.22 eV below the conduction-band bottom. (0/−1) isn't settled, and came out 0.36 eV above the valence-band top and 0.11 eV below the conduction-band bottom.", "Counting from the valence-band top, the study from r²SCAN's energies, in HSE06's gap of 0.7 eV, has (+1/0) at 0.49 eV. That puts (+1/0) 0.25 eV below HSE06's conduction-band bottom.", "At a charge of +1, it has 3 Si at 2.08 Å and 4 Ru at 2.43 to 2.50 Å. At a charge of 0, with one unpaired electron and 63% of the atoms' spin on six Ru, it has 3 Si at 2.08 Å and 4 Ru at 2.44 to 2.51 Å. At a charge of −1, it has 3 Si at 2.09 Å and 4 Ru at 2.45 to 2.52 Å.", "The defect's own relaxation in DD-RSH-CAM gained 0.03 eV at +1, 0.02 eV at 0 and 0.02 eV at −1.", "At a charge of 0 the defect can capture a hole from the valence-band top, which frees 0.25 eV. The atoms then move, by 0.8 amu^½ Å in mass-weighted distance. Any error in DD-RSH-CAM's gap passes into these energies. With the atoms held, the captured hole's level lies near its band as the supercell's own run has that, which needn't be at the edge from which these energies count. So it may be mixed with that band's states, which would weaken the forces, and the relaxation energy, the phonons' energy, the Huang–Rhys factor, the barrier and any emission aren't settled. This isn't the light of a transition within Cu's own d or f shells, which wasn't calculated. This hybrid's light, as it's calculated here, wasn't checked against measurement.", "Where Cu has a partly filled d or f shell, its levels are less sure, since its starting structures and spins come from semilocal functionals, and a hybrid too can misplace such a shell."]}, "run_times": ["HSE06 single point, with a search for lower states, in our DFT code, 2 runs (72 to 73 atoms): 226 to 328 s each on 8 vCPUs (AMD EPYC).", "HSE06 relaxation, with a search for lower states, in our DFT code, 5 runs (72 to 73 atoms): 187 to 13,913 s each on 8 vCPUs (AMD EPYC, Intel Xeon).", "HSE06 band edges of the host in our DFT code (8 atoms): 9 s on 16 vCPUs (AMD EPYC).", "HSE06 relaxation of the host's own cell in our DFT code (8 atoms): 15 s on 8 vCPUs (AMD EPYC).", "HSE06 band edges of the host in our DFT code (8 atoms): 16 s on 8 vCPUs (Intel Xeon).", "DD-RSH-CAM single point, with a search for lower states, in our DFT code, 2 runs (72 to 73 atoms): 210 to 441 s each on 8 vCPUs (AMD EPYC, Intel Xeon).", "DD-RSH-CAM relaxation, with a search for lower states, in our DFT code, 5 runs (72 to 73 atoms): 166 to 2,617 s each on 8 vCPUs (AMD EPYC).", "DD-RSH-CAM band edges of the host in our DFT code (8 atoms): 11 s on 16 vCPUs (AMD EPYC).", "DD-RSH-CAM relaxation of the host's own cell in our DFT code (8 atoms): 20 s on 8 vCPUs (AMD EPYC).", "DD-RSH-CAM band edges of the host in our DFT code (8 atoms): 23 s on 8 vCPUs (AMD EPYC).", "HSE06 single point of a reference in our DFT code (1 atoms): 14 s on 8 vCPUs (AMD EPYC).", "r²SCAN single point, with a search for lower states, in our DFT code, 3 runs (72 to 73 atoms): 349 to 486 s each on 8 vCPUs (Intel Xeon).", "r²SCAN single point of a reference in our DFT code (1 atoms): 4 s on 8 vCPUs (AMD EPYC)."]}